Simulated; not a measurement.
{"material": "amorphous SiO₂/largely crystalline HfO₂ with an oxide layer of 75% Zr and 25% Sn", "family": "dipole layers between amorphous silica and largely crystalline hafnia", "design": {"dopant": "Zr", "codopant": "Sn", "share": 25}, "added_cations_1e14_per_cm2": {"Sn": 1.81, "Zr": 5.44}, "method": "Learned potentials made this structure. NEP89 quenched the two films, and PET-MAD relaxed them, and then, with every mass set to 25 u, melted the middle of the stack at 5000 K, held it at 3200 K for 4.5 ps, cooled it to 1400 K in 9 ps and then to 100 K, and relaxed it. r²SCAN at 500 eV (PAW, Γ point, dipole correction) then relaxed it for up to 12 steps, towards 0.12 eV/Å. Atoms tagged 0 stayed where the potentials put them, and those tagged 2 moved as one body. The undoped stacks' and crystalline oxides' values were calculated beforehand in the DFT code, with the same PAW files. A threshold shift is the vacuum step of a blank, which is the same stack with a layer of HfO₂, less this stack's.", "check_against_measurements": "This method missed its check: for six elements, differences between mean shifts were 0.32 V off, where 0.25 was allowed and predicting no change gives 0.44. That supports a large change's direction, and not its size. The other quantities are unchecked. No measured shift was compared for Sn. No measured shift was compared for Zr.", "limits": "There is no silicon channel, gate metal or fixed charge, and the layer was put at the interface by hand. The potentials have no explicit long-range electrostatics. PET-MAD's energies favour large dipoles more than r²SCAN's do, so it probably exaggerates differences between layers. The slab's free faces can set its gap. The melt's height is fixed by an assumed volume for each oxide, which the added thickness mostly repeats.", "note": "This is one small glass. Its step scatters from glass to glass by 0.6 to 1.2 V, depending on the layer, so only the mean of many is a prediction. A state's shares are as the DFT code divides it among the atoms, and another division would give other shares.", "zero_of_the_shifts": "The blank only adds HfO₂ to HfO₂, which should shift nothing, yet its vacuum step lies 0.26 ± 0.05 V from that of the stack with no layer, for an unknown cause. So the zero of these shifts is unsure by about that much, and those from the blank were mostly more negative than the measured ones. This layer's mean shift is negative from the blank and positive from the stack with no layer, so the calculation doesn't show which way it moves a threshold.", "threshold_shift_of_all_cells_V": {"mean": -0.15, "standard_error": 0.069, "cells": 124, "mean_from_the_stack_with_no_layer": 0.107}, "r2SCAN": {"vacuum_step_hafnia_less_silica_eV": -2.052, "slab_gap_eV": 3.834, "highest_filled_state_shares": {"O": 0.96, "Si": 0.04, "Hf": 0.0, "Zr": 0.0, "Sn": 0.0}, "lowest_empty_state_shares": {"O": 0.41, "Si": 0.0, "Hf": 0.55, "Zr": 0.01, "Sn": 0.03}, "threshold_shift_V": 1.505, "largest_force_left_eV_per_angstrom": 0.069, "dopants": {"Sn": {"effective_coordination_number": 4.92, "oxygen_bond_angstrom": 1.993, "share_of_its_oxygens_on_Si": 0.2, "share_of_its_oxygens_on_Hf": 0.8}, "Zr": {"effective_coordination_number": 4.66, "oxygen_bond_angstrom": 2.032, "share_of_its_oxygens_on_Si": 0.25, "share_of_its_oxygens_on_Hf": 0.67}}, "Si_O_Si_bridges": 44, "oxygens_on_one_Si": 8, "O_O_bonds": 0}, "structure_from_the_learned_potentials": {"cell_angstrom": [10.5, 10.5, 29.0], "elements": "O O Si Si O O O O O Si O O O Si Si Si O O Si O Si O O Si O Si O Si O O O O O O O Si Si O Si O Si Si Si O O O Si Si O Si O O O O Si O O Si O O O O O O Si O O O O O Si O Hf O O O O Hf Hf Hf O O O O O Hf O Hf O Hf O O O O Hf Hf O O Hf O O O Hf Hf Hf O O O O Hf O O Hf O O Hf Hf O O O O O O O O Hf O Hf O O O O Hf O O O Hf Hf O Hf O O Hf O O O O Zr O Zr O O Zr Zr O Zr Sn O Sn Zr O O O O O O O O", "tags": "010111000101001111101011001110110110000000100001010000011011101101010011221212221111212121112222121211121222112221121122122111121112122122211212111111111111111111111111", "positions_angstrom": [[4.548, 9.423, 6.142], [9.565, 3.391, 9.391], [1.286, 8.733, 8.751], [1.537, 1.899, 9.763], [5.042, 6.208, 15.404], [2.953, 1.175, 10.223], [8.358, 1.677, 8.312], [8.595, 7.397, 7.606], [8.01, 4.345, 7.418], [4.54, 6.429, 10.17], [7.079, 8.586, 5.653], [0.444, 1.362, 10.812], [4.397, 6.359, 8.529], [4.321, 5.8, 7.033], [5.497, 8.676, 12.149], [6.223, 7.092, 14.761], [0.215, 5.324, 10.909], [8.432, 4.823, 12.025], [9.26, 5.961, 11.27], [0.946, 1.65, 8.294], [9.628, 6.577, 8.554], [2.76, 8.645, 8.064], [5.821, 1.252, 9.518], [4.322, 4.516, 11.498], [8.089, 6.135, 5.426], [7.242, 4.876, 6.073], [7.035, 8.816, 11.676], [4.331, 1.903, 9.672], [4.04, 4.422, 13.081], [6.336, 0.711, 5.17], [7.948, 3.137, 16.43], [3.259, 5.594, 10.794], [6.229, 2.314, 7.21], [4.746, 7.86, 10.917], [5.614, 5.395, 10.896], [0.662, 1.818, 6.684], [0.393, 9.435, 6.077], [3.767, 2.085, 8.144], [6.037, 2.273, 5.612], [2.039, 2.406, 6.108], [8.977, 3.139, 7.881], [6.831, 1.205, 8.21], [0.371, 10.306, 11.232], [0.237, 0.528, 5.778], [6.647, 10.227, 7.589], [4.456, 2.57, 5.471], [3.451, 2.866, 6.727], [8.554, 8.763, 12.242], [1.895, 8.942, 5.635], [0.319, 4.398, 9.587], [9.952, 2.892, 6.599], [6.951, 3.549, 5.101], [3.434, 4.455, 7.009], [9.718, 8.455, 5.483], [8.378, 7.651, 6.018], [4.459, 3.102, 10.734], [1.671, 3.525, 9.78], [3.227, 8.516, 6.49], [9.347, 9.811, 11.29], [8.642, 6.324, 9.812], [4.665, 10.086, 12.199], [3.613, 6.975, 6.162], [9.316, 7.331, 12.116], [2.839, 1.367, 14.217], [6.135, 9.835, 6.092], [10.473, 5.204, 8.164], [0.512, 7.299, 8.928], [2.69, 8.724, 14.28], [0.296, 9.447, 7.69], [5.799, 5.492, 6.467], [7.896, 4.868, 13.541], [1.287, 9.479, 10.154], [1.52, 0.064, 22.37], [5.355, 8.818, 21.89], [6.521, 5.296, 18.255], [0.151, 0.068, 23.842], [3.955, 3.496, 19.984], [9.357, 1.814, 23.47], [1.519, 7.064, 22.368], [9.357, 8.813, 23.472], [0.41, 3.39, 16.304], [6.932, 3.596, 13.76], [8.997, 8.758, 18.029], [9.155, 7.05, 19.861], [5.4, 7.067, 23.848], [7.7, 7.054, 18.358], [8.212, 0.064, 23.898], [3.747, 1.553, 15.922], [2.632, 1.814, 22.086], [10.308, 5.325, 19.694], [6.521, 1.812, 18.328], [3.715, 5.232, 18.313], [0.152, 7.067, 23.843], [8.211, 3.565, 23.897], [4.104, 8.813, 23.473], [6.768, 7.064, 22.375], [4.021, 10.371, 19.717], [0.104, 5.32, 21.885], [1.682, 8.724, 15.907], [7.88, 1.815, 22.086], [7.07, 6.234, 13.699], [5.514, 1.208, 15.345], [7.753, 3.582, 18.374], [1.519, 3.564, 22.369], [5.299, 8.807, 19.859], [8.211, 7.064, 23.899], [5.4, 0.066, 23.847], [7.88, 5.315, 22.085], [0.186, 10.223, 15.999], [5.141, 1.812, 19.758], [7.882, 8.814, 22.086], [5.4, 3.566, 23.849], [4.104, 5.314, 23.475], [1.165, 7.022, 20.217], [9.234, 0.003, 19.929], [4.105, 1.813, 23.475], [7.763, 0.074, 18.462], [7.279, 7.594, 15.974], [0.105, 8.819, 21.886], [5.354, 5.319, 21.891], [1.248, 3.56, 20.134], [0.151, 3.566, 23.841], [2.959, 3.565, 23.897], [9.082, 1.773, 18.206], [8.031, 0.207, 16.426], [10.364, 1.835, 19.793], [6.47, 3.571, 20.194], [6.769, 0.063, 22.375], [1.179, 1.735, 18.202], [3.342, 3.535, 16.244], [1.164, 5.284, 18.138], [2.96, 0.064, 23.897], [5.154, 5.266, 19.756], [0.104, 1.819, 21.884], [2.633, 8.815, 22.082], [1.231, 0.112, 20.261], [9.356, 5.314, 23.471], [6.768, 3.565, 22.375], [5.353, 1.82, 21.891], [2.568, 3.558, 18.43], [1.389, 8.842, 18.339], [2.959, 7.064, 23.896], [10.33, 8.771, 19.728], [2.632, 5.315, 22.084], [1.64, 5.56, 14.874], [2.926, 10.302, 16.678], [4.037, 7.246, 19.772], [2.478, 6.876, 18.527], [9.132, 1.638, 14.479], [3.504, 5.063, 14.903], [9.141, 4.981, 14.578], [2.824, 7.322, 16.7], [7.269, 2.068, 14.941], [9.964, 1.666, 16.237], [10.441, 7.54, 15.914], [8.943, 8.981, 15.72], [2.406, 0.15, 18.579], [1.07, 10.107, 12.647], [2.946, 10.263, 13.116], [10.479, 5.31, 15.931], [8.582, 9.158, 13.804], [6.487, 8.845, 18.289], [6.544, 7.027, 20.187], [5.524, 8.167, 13.713], [3.733, 1.824, 18.145], [9.049, 5.416, 17.889], [9.193, 3.626, 19.872], [6.503, 0.089, 20.26]]}, "structure_after_r2SCAN": {"cell_angstrom": [10.5, 10.5, 29.0], "elements": "O O Si Si O O O O O Si O O O Si Si Si O O Si O Si O O Si O Si O Si O O O O O O O Si Si O Si O Si Si Si O O O Si Si O Si O O O O Si O O Si O O O O O O Si O O O O O Si O Hf O O O O Hf Hf Hf O O O O O Hf O Hf O Hf O O O O Hf Hf O O Hf O O O Hf Hf Hf O O O O Hf O O Hf O O Hf Hf O O O O O O O O Hf O Hf O O O O Hf O O O Hf Hf O Hf O O Hf O O O O Zr O Zr O O Zr Zr O Zr Sn O Sn Zr O O O O O O O O", "tags": "010111000101001111101011001110110110000000100001010000011011101101010011221212221111212121112222121211121222112221121122122111121112122122211212111111111111111111111111", "positions_angstrom": [[4.548, 9.423, 6.142], [9.579, 3.394, 9.382], [1.286, 8.733, 8.751], [1.53, 1.866, 9.767], [5.06, 6.013, 15.381], [2.946, 1.122, 10.207], [8.358, 1.677, 8.312], [8.595, 7.397, 7.606], [8.01, 4.345, 7.418], [4.529, 6.354, 10.158], [7.079, 8.586, 5.653], [0.426, 1.328, 10.81], [4.397, 6.359, 8.529], [4.321, 5.8, 7.033], [5.501, 8.544, 12.137], [6.235, 6.864, 14.696], [0.241, 5.307, 10.884], [8.458, 4.698, 11.929], [9.263, 5.885, 11.226], [0.946, 1.65, 8.294], [9.641, 6.563, 8.532], [2.76, 8.645, 8.064], [5.82, 1.222, 9.514], [4.332, 4.446, 11.48], [8.089, 6.135, 5.426], [7.242, 4.876, 6.073], [7.024, 8.691, 11.621], [4.326, 1.855, 9.659], [4.07, 4.32, 13.064], [6.336, 0.711, 5.17], [7.948, 2.821, 16.297], [3.259, 5.511, 10.786], [6.229, 2.314, 7.21], [4.706, 7.773, 10.919], [5.615, 5.326, 10.871], [0.662, 1.818, 6.684], [0.393, 9.435, 6.077], [3.767, 2.085, 8.144], [6.037, 2.273, 5.612], [2.039, 2.406, 6.108], [8.977, 3.139, 7.881], [6.831, 1.205, 8.21], [0.335, 10.273, 11.219], [0.237, 0.528, 5.778], [6.647, 10.227, 7.589], [4.456, 2.57, 5.471], [3.451, 2.866, 6.727], [8.537, 8.669, 12.189], [1.895, 8.942, 5.635], [0.349, 4.381, 9.563], [9.952, 2.892, 6.599], [6.951, 3.549, 5.101], [3.434, 4.455, 7.009], [9.718, 8.455, 5.483], [8.378, 7.651, 6.018], [4.46, 3.03, 10.739], [1.681, 3.488, 9.793], [3.227, 8.516, 6.49], [9.324, 9.738, 11.254], [8.65, 6.279, 9.78], [4.688, 9.962, 12.217], [3.613, 6.975, 6.162], [9.296, 7.236, 12.102], [2.869, 1.157, 14.138], [6.135, 9.835, 6.092], [10.512, 5.2, 8.146], [0.512, 7.299, 8.928], [2.66, 8.479, 14.087], [0.296, 9.447, 7.69], [5.799, 5.492, 6.467], [7.904, 4.638, 13.437], [1.291, 9.464, 10.163], [1.481, -0.241, 22.239], [5.316, 8.513, 21.76], [6.504, 5.001, 18.13], [0.112, -0.237, 23.712], [3.93, 3.209, 19.846], [9.318, 1.508, 23.339], [1.48, 6.759, 22.238], [9.318, 8.507, 23.342], [0.419, 3.13, 16.235], [6.989, 3.323, 13.607], [8.984, 8.475, 17.918], [9.129, 6.756, 19.736], [5.361, 6.762, 23.718], [7.679, 6.764, 18.226], [8.172, -0.242, 23.767], [3.793, 1.279, 15.826], [2.592, 1.509, 21.955], [10.284, 5.038, 19.567], [6.488, 1.512, 18.204], [3.694, 4.949, 18.176], [0.113, 6.762, 23.712], [8.172, 3.259, 23.766], [4.065, 8.507, 23.343], [6.729, 6.759, 22.244], [3.988, 10.049, 19.564], [0.065, 5.015, 21.754], [1.704, 8.447, 15.748], [7.84, 1.509, 21.956], [7.031, 5.97, 13.631], [5.559, 0.96, 15.245], [7.733, 3.28, 18.236], [1.48, 3.259, 22.238], [5.277, 8.505, 19.726], [8.172, 6.758, 23.768], [5.361, -0.239, 23.716], [7.841, 5.01, 21.955], [0.206, 9.939, 15.914], [5.112, 1.513, 19.629], [7.843, 8.508, 21.956], [5.361, 3.261, 23.718], [4.064, 5.008, 23.344], [1.143, 6.723, 20.094], [9.209, -0.291, 19.814], [4.065, 1.508, 23.345], [7.744, -0.215, 18.34], [7.323, 7.322, 15.891], [0.066, 8.513, 21.755], [5.314, 5.014, 21.76], [1.221, 3.262, 19.998], [0.112, 3.26, 23.71], [2.92, 3.26, 23.766], [9.054, 1.49, 18.11], [8.052, -0.056, 16.322], [10.346, 1.546, 19.665], [6.44, 3.267, 20.063], [6.73, -0.242, 22.244], [1.145, 1.419, 18.064], [3.364, 3.25, 16.16], [1.146, 5.022, 18.016], [2.92, -0.242, 23.766], [5.13, 4.972, 19.618], [0.065, 1.514, 21.753], [2.594, 8.509, 21.952], [1.214, -0.179, 20.128], [9.317, 5.009, 23.34], [6.729, 3.259, 22.244], [5.314, 1.514, 21.76], [2.55, 3.276, 18.286], [1.366, 8.547, 18.226], [2.919, 6.759, 23.765], [10.302, 8.479, 19.602], [2.593, 5.009, 21.954], [1.654, 5.33, 14.866], [2.932, 10.019, 16.536], [4.016, 6.942, 19.654], [2.465, 6.6, 18.399], [9.217, 1.381, 14.37], [3.52, 4.859, 14.898], [9.136, 4.738, 14.486], [2.875, 7.103, 16.597], [7.325, 1.771, 14.76], [9.986, 1.396, 16.146], [10.46, 7.277, 15.803], [8.966, 8.718, 15.637], [2.376, -0.156, 18.43], [1.014, 10.044, 12.643], [2.912, 10.083, 13.006], [10.462, 5.045, 15.862], [8.537, 9.048, 13.752], [6.466, 8.554, 18.155], [6.52, 6.732, 20.055], [5.57, 7.989, 13.686], [3.692, 1.521, 18.046], [9.036, 5.129, 17.762], [9.166, 3.344, 19.743], [6.469, -0.215, 20.131]]}, "run_times": ["melt and quench of 2 cells with the learned potential PET-MAD, 64 runs (168 atoms): 4,384 to 7,392 s each on 4 vCPUs (AMD EPYC).", "r²SCAN relaxation, 128 runs (168 atoms): 112 to 1,447 s each on 16 vCPUs (AMD EPYC, Intel Xeon).", "HSE06 single point, 4 runs (168 atoms): 461 to 690 s each on 16 vCPUs (AMD EPYC, Intel Xeon)."]}